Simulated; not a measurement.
{"formula": "SrRhBi2", "space_group": "Cmcm", "property": "relaxed structure and formation energy", "method": {"name": "r²SCAN+rVV10", "program": "dft"}, "notes": ["A learned potential took the relaxation's first steps, and DFT finished it. No distortion of lower symmetry was looked for, except any that an order of spins or orbitals brings, so the crystal may be unstable against one.", "The hull is built from a list of measured and predicted phases of these elements, in the same method. Most of those were relaxed by a learned potential and then loosely by DFT, which in a few left the potential's cell as it was.", "In our tests the cohesive energies of 22 transition metals missed by 0.4 eV per atom on average, and a compound carries its elements' errors in proportion.", "Without spin–orbit coupling, which lowers free atoms of Tl, Pb, Bi and Po, the cohesive energy is too high.", "The states at the Fermi level are averaged over about 0.1 eV.", "A label such as Bi1 counts that element's sites, in the structure's order.", "The formation energy is relative to fcc Sr (ferromagnetic in r²SCAN+rVV10, unlike the real metal; the moments lower that metal by about 8 meV per Sr atom), fcc Rh and rhombohedral Bi."], "structure": {"cell": {"a": 4.737, "b": 19.08, "c": 5.002}, "sites": [["Sr", "4c", 0, 0.1097, 0.25], ["Rh", "4c", 0, 0.3155, 0.25], ["Bi", "4c", 0, 0.4527, 0.25], ["Bi", "4c", 0, 0.7457, 0.25]], "relaxed_in": "r²SCAN+rVV10", "before_relaxation": {"source": "a calculated one from the Alexandria database", "space_group": "Cmcm", "cell": {"a": 4.788, "b": 19.394, "c": 5.065}, "sites": [["Sr", "4c", 0, 0.1096, 0.25], ["Rh", "4c", 0, 0.3161, 0.25], ["Bi", "4c", 0, 0.4526, 0.25], ["Bi", "4c", 0, 0.7455, 0.25]]}}, "values": {"formation_energy_eV_per_atom": -0.565, "energy_above_hull_meV_per_atom": 48, "cohesive_energy_eV_per_atom": 3.78, "band_gap_eV": 0.0, "states_at_fermi_level_per_eV_per_atom": 0.39, "unenhanced_sommerfeld_coefficient_mJ_per_K2_per_mol_of_atoms": 0.92, "density_g_per_cm3": 8.94, "volume_Å3_per_atom": 28.26, "magnetic_order": "none", "formation_energy_with_spin_orbit_eV_per_atom": -0.532, "band_gap_with_spin_orbit_eV": 0.0, "states_at_fermi_level_with_spin_orbit_per_eV_per_atom": 0.39, "dimensions_of_bonding": 3, "is_polar": false, "nearest_neighbours_Å": {"Rh–Bi": 2.62, "Sr–Bi": 3.51}, "neighbours": {"Sr": "10 Bi at 3.51 to 3.82 Å and 4 Rh at 3.73 Å", "Rh": "5 Bi (1 at 2.62, 2 at 2.72 and 2 at 2.76 Å) and 4 Sr at 3.73 Å", "Bi1": "1 Rh at 2.62 Å, 2 Bi at 3.08 Å and 6 Sr (4 at 3.64 and 2 at 3.82 Å)", "Bi2": "4 Rh (2 at 2.72 and 2 at 2.76 Å), 4 Bi at 3.45 Å and 4 Sr (2 at 3.51 and 2 at 3.72 Å)"}, "lowest_mixture_of_other_formulas": [{"formula": "Sr11Bi10", "space_group": "I4/mmm", "share_of_atoms": 0.477, "formation_energy_eV_per_atom": -1.06, "structure_is_from": "the Materials Project"}, {"formula": "RhBi", "space_group": "P6_3/mmc", "share_of_atoms": 0.455, "formation_energy_eV_per_atom": -0.202, "structure_is_from": "the Materials Project"}, {"formula": "RhBi2", "space_group": "P2_1/c", "share_of_atoms": 0.068, "formation_energy_eV_per_atom": -0.232, "structure_is_from": "the Materials Project"}], "energy_above_that_mixture_meV_per_atom": 48}, "notes_on_the_results": {"notes": ["The values with spin–orbit coupling rest on a further run, with no atom moved. All the others leave it out. In our tests on four compounds of Pb, formation energies lay 0.12 eV per atom below measured enthalpies on average without the coupling, and 0.03 below with it. The coupling's change in the states at the Fermi level is only rough, above all near a band's edge, since its tetrahedra aren't corrected for the bands' curvature.", "Another structure of this formula, one from Alexandria in space group Immm, lies 13 meV per atom below the crystal. That structure has a formation energy of −0.578 eV per atom and 27.1 Å³ per atom, and is listed with 16 atoms in its primitive cell. On its own mesh of k-points, that structure's gap is zero in r²SCAN+rVV10.", "No lower state came from starting with parallel or opposed spins."], "on_the_method": {"known_error": "On compounds with a large volume per atom in our tests, it missed measured formation enthalpies by 0.06 eV per atom and volumes by 1.7% on average. Its competing phases and elements may have used any of our builds. Put on one zero, their energies agreed within 0.13 meV per atom in nine of ten, but about one magnetic run in fifty ended in another state."}}, "run_times": {"relaxation_and_ground_state": ["The learned potential PET-MAD, first guess at the structure, which DFT may not use (8 atoms): 15 s on 4 vCPUs (AMD EPYC).", "r²SCAN+rVV10 single point, 5 runs (8 atoms): from 13 s (189 k-points, light settings) to 18 s (48 k-points, spin-polarised) on 4 vCPUs (Intel Xeon), summing to 73 s.", "r²SCAN+rVV10 single point, 8 runs: from 10 s (8 atoms, 189 k-points, spin-polarised, light settings) to 35 s (16 atoms, 96 k-points, spin-polarised, light settings) on 16 vCPUs (Intel Xeon), summing to 2.4 min.", "r²SCAN+rVV10 relaxation, 2 runs (8 atoms): 16 s (160 k-points, 6 steps) and 24 s (450 k-points, 4 steps) on 16 vCPUs (Intel Xeon).", "r²SCAN+rVV10 single point with band energies (8 atoms, 216 k-points, bands at 202 k-points): 14 s on 16 vCPUs (Intel Xeon).", "r²SCAN+rVV10 single point with density of states (8 atoms, 72 k-points, 576-point k-mesh for the density of states): 7 s on 16 vCPUs (AMD EPYC).", "r²SCAN+rVV10+SOC single point with density of states (8 atoms, 72 k-points, 576-point k-mesh for the density of states): 38 s on 16 vCPUs (Intel Xeon).", "Together these used 71 vCPU-minutes."]}}